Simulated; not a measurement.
{"formula": "Ni2HfAl", "space_group": "Fm-3m", "property": "relaxed structure and ground state", "method": {"name": "optB88-vdW", "program": "VASP 6.6.1", "in_general": "The crystal is relaxed with density functional theory in VASP, a plane-wave PAW code, using optB88-vdW, a nonlocal van der Waals functional, with spin. DFT starts from a learned potential's guess (PET-MAD or PET-OMat) where that lies near the starting structure, and from the starting structure too where the guess goes far. A few collinear magnetic orders are tried wherever a moment survives, and the relaxation keeps the starting symmetry unless such an order lowers it. All this is at 0 K, for perfectly ordered crystals, without zero-point energy, spin–orbit coupling or a Hubbard U. VASP gives the energies, forces and stresses, and our own optimiser moves the atoms and the cell, with the stress corrected for the finite cutoff."}, "values": {"volume_Å3_per_atom": 14.03, "density_g_per_cm3": 9.55, "formation_energy_eV_per_atom": -0.65, "band_gap_eV": 0.0, "magnetic_order": "none"}, "structure": {"cell": {"a": 6.078}, "sites": [["Ni", "8c", 0.25, 0.25, 0.25], ["Hf", "4a", 0, 0, 0], ["Al", "4b", 0.5, 0.5, 0.5]], "relaxed_in": "optB88-vdW", "starting_structure": "a calculated one from the Materials Project", "before_relaxation": {"space_group": "Fm-3m", "cell": {"a": 6.03}, "sites": [["Ni", "8c", 0.25, 0.25, 0.25], ["Hf", "4a", 0, 0, 0], ["Al", "4b", 0.5, 0.5, 0.5]]}}, "notes_on_the_results": {"notes": ["Relaxed Ni₂HfAl: space group Fm-3m, 4 atoms in the primitive cell, 14.03 Å³ per atom, 9.55 g/cm³", "Neighbours: Ni has 4 Hf at 2.63 Å, 4 Al at 2.63 Å and 6 Ni at 3.04 Å. Hf has 8 Ni at 2.63 Å and 6 Al at 3.04 Å. Al has 8 Ni at 2.63 Å and 6 Hf at 3.04 Å.", "Formation energy: −0.650 eV per atom, from ferromagnetic fcc Ni (space group Fm-3m), hcp Hf (space group P6_3/mmc) and fcc Al (space group Fm-3m).", "Magnetism: no moments. No lower state came from starting with parallel or opposed spins.", "Band gap (optB88-vdW): none, so it is a metal. The density of states at the Fermi level, averaged over about 0.1 eV, is 0.72 per eV per atom."]}, "run_times": {"this_calculation": ["VASP, optB88-vdW single point, 11 runs (light settings): from 21 s (4 atoms, 5×5×5 k-mesh, spin-polarised) to 2.6 min (8 atoms, 256 k-points, spin-polarised) on 16 vCPUs, summing to 11 min.", "The learned potential PET-OMat, finite-difference Hessian to precondition DFT's relaxation, 2 runs (4 atoms): 15 to 20 s each on 4 vCPUs (Intel Xeon).", "VASP, optB88-vdW relaxation, 2 runs (4 atoms, 3 steps): 75 s (7×7×7 k-mesh) and 2.2 min (2,000 k-points) on 16 vCPUs.", "VASP, optB88-vdW single point with band energies (4 atoms, 9×9×9 k-mesh, bands at 72 k-points): 2.6 min on 16 vCPUs (AMD EPYC).", "Together these used 4.5 vCPU-hours."]}}